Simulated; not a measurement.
{"formula": "HfTeO5", "space_group": "C2/c", "property": "Bader charges", "method": {"name": "r²SCAN, with Bader's analysis of the density", "program": "our DFT code", "known_error": "In our tests on over 100 crystals, our DFT code's and VASP's mean charges of an element differed by 0.01 e in the median, and by about 0.3 e at most, in perchlorates, where our DFT code's match a calculation with all the electrons."}, "notes": ["A Bader charge is not an oxidation state: in a salt it's usually smaller, and in an alloy it also counts how the atoms share the space.", "Our own script averages the atoms' charges, and gives any maximum of the density on a bond between two like atoms of a non-metal or metalloid to those atoms.", "The values leave out spin–orbit coupling.", "The remaining notes are on the crystal's structure and ground state.", "The gap in r²SCAN is typically 20 to 30% too narrow, by our tests."], "values": {"mean_charges_e": {"Hf": 2.79, "Te": 3.58, "O": -1.27}, "mean_basin_volumes_Å3": {"Hf": 10.0, "Te": 8.3, "O": 13.8}}, "structure": {"cell": {"a": 8.514, "b": 6.193, "c": 7.339, "beta": 115.41}, "sites": [["Hf", "4e", 0, 0.4636, 0.25], ["Te", "4a", 0, 0, 0], ["O", "4e", 0, 0.1047, 0.25], ["O", "8f", 0.0122, 0.3045, 0.966], ["O", "8f", 0.2409, 0.023, 0.6256]], "relaxed_in": "r²SCAN", "starting_structure": "a calculated one from the Alexandria database"}, "ground_state": {"method": "r²SCAN", "program": "our DFT code", "energy_above_hull_meV_per_atom": 0, "magnetic_order": "none"}, "run_times": {"this_property": ["Our DFT code, r²SCAN single point with Bader charges (14 atoms, 245 k-points): 10 s on 16 vCPUs (AMD EPYC)."]}}